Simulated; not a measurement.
{"series": "A metal's adatom takes a ligand from the terrace and desorbs (the metal and its face: W on W(110); the element that it takes: Cl; the atoms of that element that it already has: 0; its other ligands, which are O atoms: 1)", "what_changes": "the atoms of that element on the cell's terrace", "about": "These values are gathered from the members' own records, and the series may have further members that aren't given here. A pair of members is compared in the methods that have both. The methods disagree on it if two put it in opposite orders, each by more than any stated margin, and it's otherwise too close to tell if one is within that margin. Signs are counted likewise. A percentage is null where the mean size is within the margin. Agreement between methods doesn't show that they're right.", "quantities": [{"quantity": "the barrier to the ligand's uptake, from the lowest earlier minimum, in eV", "methods_and_checks": ["Plane-wave PAW DFT on slabs in the DFT code, with no zero-point terms. A learned potential proposed the structures, r²SCAN+rVV10 converged them, and any other method is a single point on those. This sort of step hasn't been checked against measurements. In a related check of 14 measured bonds of H, O, Cl and I atoms to metals, r²SCAN+rVV10 overbound by a mean 12% (28% in the four with a halogen), where RPBE erred by 5%. RPBE has no dispersion term, so can put a state that dispersion binds, as it does a large adsorbed molecule, far too high. The methods' agreement is therefore also counted without it. Each member's path starts from just one arrangement. So a difference of several tenths of an eV, or as much as a barrier itself, may only reflect the side from which the ligand comes, or a missed path."], "members": [{"member": "1", "note": "Its own record lists a doubt. The barrier's saddle is that of the approach across the terrace, with the new bond's atoms still 4.1 Å apart. The new bond forms over another saddle than the barrier's, which r²SCAN+rVV10 puts at +0.23 eV from the surface before the step.", "r²SCAN+rVV10": 0.28, "rev-vdW-DF2": 0.22, "RPBE": 0.19}, {"member": "4", "note": "Its own record lists a doubt. It counts from a form of the surface 0.19 eV below the prepared one. The barrier's saddle is that of the approach across the terrace, with the new bond's atoms still 4.1 Å apart. The new bond forms over another saddle than the barrier's, which r²SCAN+rVV10 puts at +0.13 eV from the surface before the step.", "r²SCAN+rVV10": 0.16, "rev-vdW-DF2": 0.11, "RPBE": 0.05}], "agreement": {"margin": 0.03, "all methods but RPBE": {"on_each_member's_sign": {"agree": 2, "disagree": 0}, "on_each_pair's_order": {"agree": 1, "disagree": 0}}, "all methods": {"on_each_member's_sign": {"agree": 2, "disagree": 0}, "on_each_pair's_order": {"agree": 1, "disagree": 0}}, "rev-vdW-DF2 against r²SCAN+rVV10": {"on_each_member's_sign": {"agree": 2, "disagree": 0}, "on_each_pair's_order": {"agree": 1, "disagree": 0}, "mean_difference": -0.055, "mean_absolute_difference_as_percent_of_the_mean_size": 25.0, "mean_absolute_difference_in_changes_between_members_as_percent_of_their_mean_size": 8.3}, "RPBE against r²SCAN+rVV10": {"on_each_member's_sign": {"agree": 2, "disagree": 0}, "on_each_pair's_order": {"agree": 1, "disagree": 0}, "mean_difference": -0.1, "mean_absolute_difference_as_percent_of_the_mean_size": 45.5, "mean_absolute_difference_in_changes_between_members_as_percent_of_their_mean_size": 16.7}}}, {"quantity": "the reaction energy of the ligand's uptake, to the lowest adsorbed product found, in eV", "methods_and_checks": ["Plane-wave PAW DFT on slabs in the DFT code, with no zero-point terms. A learned potential proposed the structures, r²SCAN+rVV10 converged them, and any other method is a single point on those. This sort of step hasn't been checked against measurements. In a related check of 14 measured bonds of H, O, Cl and I atoms to metals, r²SCAN+rVV10 overbound by a mean 12% (28% in the four with a halogen), where RPBE erred by 5%. RPBE has no dispersion term, so can put a state that dispersion binds, as it does a large adsorbed molecule, far too high. The methods' agreement is therefore also counted without it."], "members": [{"member": "1", "note": "Its own record lists a doubt.", "r²SCAN+rVV10": -0.57, "rev-vdW-DF2": -0.55, "RPBE": -0.7}, {"member": "4", "note": "Its own record lists a doubt. It counts from a form of the surface 0.19 eV below the prepared one.", "r²SCAN+rVV10": -0.66, "rev-vdW-DF2": -0.62, "RPBE": -0.81}], "agreement": {"margin": 0.03, "all methods but RPBE": {"on_each_member's_sign": {"agree": 2, "disagree": 0}, "on_each_pair's_order": {"agree": 1, "disagree": 0}}, "all methods": {"on_each_member's_sign": {"agree": 2, "disagree": 0}, "on_each_pair's_order": {"agree": 1, "disagree": 0}}, "rev-vdW-DF2 against r²SCAN+rVV10": {"on_each_member's_sign": {"agree": 2, "disagree": 0}, "on_each_pair's_order": {"agree": 1, "disagree": 0}, "mean_difference": 0.03, "mean_absolute_difference_as_percent_of_the_mean_size": 4.9, "mean_absolute_difference_in_changes_between_members_as_percent_of_their_mean_size": 22.2}, "RPBE against r²SCAN+rVV10": {"on_each_member's_sign": {"agree": 2, "disagree": 0}, "on_each_pair's_order": {"agree": 1, "disagree": 0}, "mean_difference": -0.14, "mean_absolute_difference_as_percent_of_the_mean_size": 22.8, "mean_absolute_difference_in_changes_between_members_as_percent_of_their_mean_size": 22.2}}}, {"quantity": "the desorption energy of the lowest adsorbed product found, in eV", "methods_and_checks": ["Plane-wave PAW DFT on slabs in the DFT code, with no zero-point terms. A learned potential proposed the structures, r²SCAN+rVV10 converged them, and any other method is a single point on those. This sort of step hasn't been checked against measurements. In a related check of 14 measured bonds of H, O, Cl and I atoms to metals, r²SCAN+rVV10 overbound by a mean 12% (28% in the four with a halogen), where RPBE erred by 5%. RPBE has no dispersion term, so can put a state that dispersion binds, as it does a large adsorbed molecule, far too high. The methods' agreement is therefore also counted without it."], "members": [{"member": "1", "note": "Its own record lists a doubt.", "r²SCAN+rVV10": 6.73, "rev-vdW-DF2": 6.63, "RPBE": 5.3}, {"member": "4", "note": "Its own record lists a doubt.", "r²SCAN+rVV10": 6.74, "rev-vdW-DF2": 6.64, "RPBE": 5.23}], "agreement": {"margin": 0.03, "all methods but RPBE": {"on_each_member's_sign": {"agree": 2, "disagree": 0}, "on_each_pair's_order": {"agree": 0, "disagree": 0, "too_close_to_tell": 1}}, "all methods": {"on_each_member's_sign": {"agree": 2, "disagree": 0}, "on_each_pair's_order": {"agree": 0, "disagree": 0, "too_close_to_tell": 1}}, "rev-vdW-DF2 against r²SCAN+rVV10": {"on_each_member's_sign": {"agree": 2, "disagree": 0}, "on_each_pair's_order": {"agree": 0, "disagree": 0, "too_close_to_tell": 1}, "mean_difference": -0.1, "mean_absolute_difference_as_percent_of_the_mean_size": 1.5, "mean_absolute_difference_in_changes_between_members_as_percent_of_their_mean_size": null}, "RPBE against r²SCAN+rVV10": {"on_each_member's_sign": {"agree": 2, "disagree": 0}, "on_each_pair's_order": {"agree": 0, "disagree": 0, "too_close_to_tell": 1}, "mean_difference": -1.47, "mean_absolute_difference_as_percent_of_the_mean_size": 21.8, "mean_absolute_difference_in_changes_between_members_as_percent_of_their_mean_size": null}}}, {"quantity": "the reaction energy, to the product in the gas, in eV", "methods_and_checks": ["Plane-wave PAW DFT on slabs in the DFT code, with no zero-point terms. A learned potential proposed the structures, r²SCAN+rVV10 converged them, and any other method is a single point on those. This sort of step hasn't been checked against measurements. In a related check of 14 measured bonds of H, O, Cl and I atoms to metals, r²SCAN+rVV10 overbound by a mean 12% (28% in the four with a halogen), where RPBE erred by 5%. RPBE has no dispersion term, so can put a state that dispersion binds, as it does a large adsorbed molecule, far too high. The methods' agreement is therefore also counted without it."], "members": [{"member": "1", "note": "Its own record lists a doubt.", "r²SCAN+rVV10": 6.16, "rev-vdW-DF2": 6.08, "RPBE": 4.6}, {"member": "4", "note": "Its own record lists a doubt. It counts from a form of the surface 0.19 eV below the prepared one.", "r²SCAN+rVV10": 6.08, "rev-vdW-DF2": 6.02, "RPBE": 4.42}], "agreement": {"margin": 0.03, "all methods but RPBE": {"on_each_member's_sign": {"agree": 2, "disagree": 0}, "on_each_pair's_order": {"agree": 1, "disagree": 0}}, "all methods": {"on_each_member's_sign": {"agree": 2, "disagree": 0}, "on_each_pair's_order": {"agree": 1, "disagree": 0}}, "rev-vdW-DF2 against r²SCAN+rVV10": {"on_each_member's_sign": {"agree": 2, "disagree": 0}, "on_each_pair's_order": {"agree": 1, "disagree": 0}, "mean_difference": -0.07, "mean_absolute_difference_as_percent_of_the_mean_size": 1.1, "mean_absolute_difference_in_changes_between_members_as_percent_of_their_mean_size": 25.0}, "RPBE against r²SCAN+rVV10": {"on_each_member's_sign": {"agree": 2, "disagree": 0}, "on_each_pair's_order": {"agree": 1, "disagree": 0}, "mean_difference": -1.61, "mean_absolute_difference_as_percent_of_the_mean_size": 26.3, "mean_absolute_difference_in_changes_between_members_as_percent_of_their_mean_size": 125.0}}}]}